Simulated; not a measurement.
{"formula": "La5Fe2Ag", "space_group": "I4/mcm", "property": "altermagnetism and spin splitting", "method": {"name": "r²SCAN", "program": "dft", "known_error": "Its classing of a given order agreed with a second analysis for all 137 antiferromagnets in our tests, so it is as sure as the calculated order and structure."}, "notes": ["These values belong to the calculated collinear order, which may well not be the real one, and another order would have others.", "The remaining notes are on the crystal's structure and ground state.", "r²SCAN puts the magnetic metals Cr, Fe and Co too low in energy beside many of their compounds, so one that has been made can seem unstable, most of all where that element is among its competing phases.", "r²SCAN can give a metal moments that are too large, or that the real one lacks, and can choose the wrong order."], "caution": "The crystal's structure or ground state is in some doubt; see the notes after the results.", "structure": {"cell": {"a": 8.072, "c": 14.127}, "sites": [["La", "4c", 0, 0, 0], ["La", "16l", 0.1701, 0.6701, 0.1374], ["Fe", "8h", 0.3925, 0.8925, 0], ["Ag", "4a", 0, 0, 0.25]], "relaxed_in": "r²SCAN", "starting_structure": "a guess, made by putting other elements into a known structure and scaling its cell"}, "values": {"is_altermagnet": false, "largest_spin_moment_within_a_sphere_μB": 2.6, "best_other_order_less_best_altermagnet_meV_per_magnetic_atom": -43}, "ground_state": {"method": "r²SCAN", "program": "dft", "energy_above_hull_meV_per_atom": 123, "magnetic_order": "antiferromagnetic"}, "notes_on_the_results": {"notes": ["In the calculated order, spins are parallel out to 2.45 Å, and opposed in half of the Fe–Fe pairs at 4.65 Å and in all at 6.57 Å. The real crystal's pattern can be another.", "It isn't an altermagnet, since a translation takes one spin's atoms to the other's, which makes the two spins' bands the same at every k-point. Of the orders that were searched, the best altermagnet lies 43 meV per Fe higher. That compares the best order of each sort on the structure and k-points of the search's rougher runs, and so leaves out what each gains by relaxing.", "The remaining notes are on the crystal's structure and ground state.", "In its magnetic order, a distortion shifts atoms by up to 0.01 Å, which is averaged out in the structure that is given."]}}